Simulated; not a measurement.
{"formula": "CsCr3S3", "space_group": "P6_3/m", "property": "relaxed structure and formation energy", "method": {"name": "r²SCAN", "program": "dft", "known_error": "On compounds other than oxides and halides in our tests, it missed measured formation enthalpies by 0.06 eV per atom and volumes by 1.6% on average. Its competing phases and elements may have used any of our builds. Put on one zero, their energies agreed within 0.13 meV per atom in nine of ten, but about one magnetic run in fifty ended in another state."}, "notes": ["A learned potential took the relaxation's first steps, and DFT finished it. No distortion of lower symmetry was looked for, except any that an order of spins or orbitals brings, so the crystal may be unstable against one.", "The hull is built from a list of measured and predicted phases of these elements, in the same method. Most of those were relaxed by a learned potential and then loosely by DFT, which in a few left the potential's cell as it was.", "In our tests the cohesive energies of 22 transition metals missed by 0.4 eV per atom on average, and a compound carries its elements' errors in proportion.", "The formation energy is relative to bcc Cs, antiferromagnetic bcc Cr and orthorhombic S₈.", "Our list of phases has no other structure of this formula, so none was compared.", "r²SCAN can choose the wrong magnetic order, or give one to a crystal that really has none."], "caution": "Some of these results are doubtful; see the notes after them.", "structure": {"cell": {"a": 9.324, "c": 4.392}, "sites": [["Cs", "2c", "1/3", "2/3", 0.25], ["Cr", "6h", 0.0285, 0.1976, 0.25], ["S", "6h", 0.3164, 0.2692, 0.25]], "relaxed_in": "r²SCAN", "before_relaxation": {"source": "a guess, made by putting other elements into another crystal's structure, and relaxing or resizing it with learned potentials", "space_group": "P6_3/m", "cell": {"a": 9.315, "c": 4.08}, "sites": [["Cs", "2c", "1/3", "2/3", 0.25], ["Cr", "6h", 0.0241, 0.16, 0.25], ["S", "6h", 0.3118, 0.2641, 0.25]]}}, "values": {"formation_energy_eV_per_atom": -1.007, "energy_above_hull_meV_per_atom": 0, "cohesive_energy_eV_per_atom": 3.87, "band_gap_eV": 1.02, "gap_is_direct": true, "least_direct_gap_eV": 1.02, "density_g_per_cm3": 3.87, "volume_Å3_per_atom": 23.62, "magnetic_order": "antiferromagnetic", "kind_of_order_is_decided_in_this_method": true, "net_moment_μB_per_formula_unit": 0.0, "dimensions_of_bonding": 3, "is_polar": false, "nearest_neighbours_Å": {"Cr–S": 2.4, "Cs–S": 3.63}, "neighbours": {"Cs": "9 S (3 at 3.63 and 6 at 3.73 Å)", "Cr": "4 S (1 at 2.40, 1 at 2.42 and 2 at 2.43 Å) and 6 Cr (4 at 2.79 and 2 at 2.99 Å)", "S": "4 Cr (1 at 2.40, 1 at 2.42 and 2 at 2.43 Å) and 3 Cs (1 at 3.63 and 2 at 3.73 Å)"}, "shortest_distances_of_other_pairs_Å": {"Cs–Cr": 3.84}, "lowest_mixture_of_other_formulas": [{"formula": "Cs2Cr3S4", "space_group": "Cm", "share_of_atoms": 0.536, "formation_energy_eV_per_atom": -1.115, "structure_is_from": "our own calculations"}, {"formula": "CsCr5S8", "space_group": "C2/m", "share_of_atoms": 0.333, "formation_energy_eV_per_atom": -1.154, "structure_is_from": "the Materials Project"}, {"formula": "Cr", "share_of_atoms": 0.131}], "energy_above_that_mixture_meV_per_atom": -26}, "notes_on_the_results": {"notes": ["Through its 4 S, Cr shares edges with 4 Cr, and corners with 4 Cr (Cr–S–Cr 77 to 130°). That count leaves out Cs.", "The band gap is direct, at M.", "Without a U, the gap in r²SCAN of a compound with moments on an open d shell can be several times too narrow."]}, "run_times": {"relaxation_and_ground_state": ["The learned potential PET-OMat, first guess at the structure, which DFT may not use (14 atoms): 14 s on 4 vCPUs (Intel Xeon).", "r²SCAN single point, 4 runs (14 atoms): from 17 s (160 k-points) to 39 s (54 k-points, spin-polarised) on 4 vCPUs (Intel Xeon), summing to 1.8 min.", "r²SCAN single point, 35 runs: from 6 s (14 atoms, 225 k-points, spin-polarised, light settings) to 2.1 min (28 atoms, 180 k-points, spin-polarised, light settings) on 16 vCPUs, summing to 18 min.", "r²SCAN relaxation, 17 runs (spin-polarised): from 12 s (14 atoms, 112 k-points, 5 steps) to 3.7 min (28 atoms, 36 k-points, 19 steps) on 16 vCPUs, summing to 19 min.", "r²SCAN single point, 5 runs (spin-polarised, light settings): from 57 s (14 atoms, 250 k-points) to 18 min (28 atoms, 180 k-points) on 16 vCPUs, summing to 43 min.", "r²SCAN single point (14 atoms, 54 k-points, spin-polarised): 88 s on 4 vCPUs (Intel Xeon).", "r²SCAN single point with band energies, 2 runs (14 atoms, 144 k-points, spin-polarised): 31 s (bands at 37 k-points) and 45 s (bands at 58 k-points) on 16 vCPUs (Intel Xeon).", "Together these used 22 vCPU-hours."]}}